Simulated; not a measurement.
{"formula": "C18H12Br2F4N2", "space_group": "P-1", "property": "relaxed structure and formation energy", "method": {"name": "r²SCAN+rVV10", "program": "dft", "known_error": "On molecular and organic crystals with hydrogen in our tests, none with a Hubbard U, it put 14 formation energies 0.1 eV per atom below their measured enthalpies, and made volumes 5% too small, on average. Its competing phases and elements may have used any of our builds. Put on one zero, their energies agreed within 0.13 meV per atom in nine of ten, but about one magnetic run in fifty ended in another state."}, "notes": ["The hull is built from a list of measured and predicted phases of these elements, in the same method. Most of those were relaxed by a learned potential and then loosely by DFT, which in a few left the potential's cell as it was.", "The formation energy leaves out zero-point energy, which matters with so much hydrogen.", "The cohesive energy is relative to free atoms, and not to free molecules.", "An organic compound can lie far above the hull and still keep, since its bonds change only over high barriers.", "The groups are judged by their atoms' distances, and leave out bonds to metals.", "A label such as C1 counts that element's sites, in the structure's order.", "The formation energy is relative to graphite, H₂ molecules, N₂ molecules, solid Br₂ and F₂ molecules.", "Our list of phases has no other structure of this formula, so none was compared.", "In a crystal of molecules, the gap in r²SCAN+rVV10 was typically 35 to 45% narrower than by G₀W₀ in our tests."], "structure": {"cell": {"a": 6.756, "b": 7.284, "c": 9.07, "alpha": 82.94, "beta": 84.81, "gamma": 76.29}, "sites": [["C", "2i", 0.0206, 0.3434, 0.105], ["C", "2i", 0.0814, 0.4787, 0.8571], ["C", "2i", 0.1036, 0.3198, 0.9609], ["C", "2i", 0.1939, 0.7609, 0.3948], ["C", "2i", 0.3102, 0.6005, 0.3105], ["C", "2i", 0.3655, 0.4144, 0.3768], ["C", "2i", 0.366, 0.6332, 0.1596], ["C", "2i", 0.474, 0.2739, 0.2907], ["C", "2i", 0.4718, 0.4836, 0.0807], ["H", "2i", 0.0414, 0.8154, 0.3539], ["H", "2i", 0.1781, 0.7173, 0.5137], ["H", "2i", 0.2693, 0.8798, 0.3771], ["H", "2i", 0.3272, 0.3787, 0.4937], ["H", "2i", 0.3268, 0.775, 0.1025], ["H", "2i", 0.5211, 0.1281, 0.3409], ["N", "2i", 0.4728, 0.6954, 0.8534], ["Br", "2i", 0.2456, 0.0799, 0.9106], ["F", "2i", 0.0392, 0.1961, 0.2097], ["F", "2i", 0.1582, 0.4623, 0.7172]], "relaxed_in": "r²SCAN+rVV10", "before_relaxation": {"source": "a measured one from the Crystallography Open Database", "space_group": "P-1", "cell": {"a": 6.88, "b": 7.421, "c": 9.209, "alpha": 82.85, "beta": 82.97, "gamma": 75.55}, "sites": [["C", "2i", 0.0168, 0.3485, 0.104], ["C", "2i", 0.0849, 0.4767, 0.8593], ["C", "2i", 0.1039, 0.3212, 0.9625], ["C", "2i", 0.1858, 0.7582, 0.3955], ["C", "2i", 0.303, 0.6005, 0.3085], ["C", "2i", 0.3571, 0.417, 0.3727], ["C", "2i", 0.3619, 0.6329, 0.1597], ["C", "2i", 0.4645, 0.2781, 0.2868], ["C", "2i", 0.4693, 0.4838, 0.0803], ["H", "2i", 0.047, 0.797, 0.368], ["H", "2i", 0.185, 0.7163, 0.5008], ["H", "2i", 0.249, 0.8643, 0.374], ["H", "2i", 0.3206, 0.3877, 0.4742], ["H", "2i", 0.3295, 0.7561, 0.1118], ["H", "2i", 0.4994, 0.154, 0.3326], ["N", "2i", 0.4774, 0.6928, 0.8565], ["Br", "2i", 0.2451, 0.0831, 0.9128], ["F", "2i", 0.0309, 0.2033, 0.2081], ["F", "2i", 0.1667, 0.4565, 0.7201]]}}, "values": {"formation_energy_eV_per_atom": -0.201, "energy_above_hull_meV_per_atom": 342, "cohesive_energy_eV_per_atom": 5.01, "band_gap_eV": 3.44, "gap_is_direct": true, "least_direct_gap_eV": 3.44, "density_g_per_cm3": 1.9, "volume_Å3_per_atom": 11.3, "magnetic_order": "none", "covalent_groups_of_non_metals_per_formula_unit": {"C6Br2F4": 1, "C12H12N2": 1}, "dimensions_of_bonding": 0, "is_polar": false, "nearest_neighbours_Å": {"C–H": 1.08, "C–F": 1.33, "C–N": 1.33, "C–C": 1.38, "C–Br": 1.87}, "neighbours": {"C1 and C2": "1 F at 1.33 to 1.34 Å and 2 C at 1.38 to 1.39 Å", "C3": "2 C at 1.39 Å (118° apart) and 1 Br at 1.87 Å", "C4": "3 H at 1.09 Å and 1 C at 1.50 Å", "C5": "3 C (2 at 1.39 and 1 at 1.50 Å)", "C6 and C7": "1 H at 1.08 Å and 2 C at 1.39 Å (C–C–C 119 to 120°)", "C8": "1 H at 1.09 Å, 1 N at 1.33 Å and 1 C at 1.39 Å (N–C–C 124°)", "C9": "1 N at 1.35 Å and 2 C at 1.39 and 1.48 Å", "H1, H2, H3, H4, H5 and H6": "1 C at 1.08 to 1.09 Å", "N": "2 C at 1.33 and 1.35 Å (118° apart)", "Br": "1 C at 1.87 Å", "F1 and F2": "1 C at 1.33 to 1.34 Å"}, "lowest_mixture_of_other_formulas": [{"formula": "C", "share_of_atoms": 0.474}, {"formula": "NH4Br", "space_group": "P-43m", "share_of_atoms": 0.316, "formation_energy_eV_per_atom": -0.6, "structure_is_from": "the Materials Project"}, {"formula": "HF", "space_group": "Cmc2_1", "share_of_atoms": 0.21, "formation_energy_eV_per_atom": -1.678, "structure_is_from": "our own calculations"}], "energy_above_that_mixture_meV_per_atom": 342}, "measured": ["Measured at 100 K: a = 6.880 Å, b = 7.421 Å, c = 9.209 Å, α = 82.85°, β = 82.97° and γ = 75.55° (Peloquin et al., CrystEngComm, 2021; COD 7243309). The relaxed volume is 4.5% smaller. In the measured cell, the relaxed fractional coordinates put every atom but H within 0.08 Å of its measured place, and every H within 0.23 Å. A measured place of H is often rough, above all where it was found with X-rays, which hardly see H and put it too near the atom that it is bonded to.", "Measured: volume 11.83 Å³/atom (100 K, diffraction)."], "notes_on_the_results": {"notes": ["DFT reaches this structure both by itself and after a learned potential has taken the relaxation's first steps. No distortion of lower symmetry was looked for, except any that an order of spins or orbitals brings, so the crystal may be unstable against one.", "The strongest bonds, judged by their lengths, form separate C₁₂H₁₂N₂ and C₆Br₂F₄ groups, and the shortest contact between those is H–F at 2.31 Å. Between atoms other than H it is N–Br at 2.94 Å.", "No moments survive from a start with parallel spins.", "The band gap is direct, at the zone-boundary point k = (0, 0.5, 0.5). Here k is in the reciprocal axes of the conventional cell."]}, "run_times": {"relaxation_and_ground_state": ["The learned potential PET-MAD, first guess at the structure, which DFT may not use (38 atoms): 27 s on 4 vCPUs (AMD EPYC).", "r²SCAN+rVV10 single point, 2 runs (38 atoms, 24 k-points, spin-polarised): 13 to 14 s each on 16 vCPUs (AMD EPYC).", "r²SCAN+rVV10 relaxation, 5 runs (38 atoms): from 10 s (24 k-points, 2 steps) to 34 s (24 k-points, 14 steps) on 16 vCPUs (AMD EPYC), summing to 94 s.", "r²SCAN+rVV10 single point with band energies, 2 runs (38 atoms, 24 k-points): 13 s (bands at 53 k-points) and 15 s (bands at 114 k-points) on 16 vCPUs (AMD EPYC).", "Together these used 42 vCPU-minutes."]}}